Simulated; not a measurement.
{"formula": "Sr3Ir4Sn4", "space_group": "I-43m", "property": "surface energy and work function", "of": {"face": "(2 1 1)", "terminations": ["Sn, with 2 Sn at 0.52 Å beneath it as cut", "SrIrSn, with 2 Ir at 0.83 Å beneath it as cut"]}, "method": {"name": "r²SCAN on a slab", "program": "dft", "known_error": "In our r²SCAN tests, work functions were 0.2 eV too low on average and up to 0.7 (37 faces of 16 crystals), and five elements' mean surface energies within 21% of measurement; compounds' are untested."}, "notes": ["The surface stress is rough: in our test on one face of a metal, it went from 0.8 to 1.9 N/m with the mesh and the thickness.", "The cut breaks 17.4 Sr–Sn (3.33 to 3.86 Å), 7.4 Ir–Sn (2.57 to 2.69 Å), 6.2 Sr–Ir (3.36 Å), 5.0 Sr–Sr (4.06 Å) and 3.7 Ir–Ir (2.86 Å) bonds per nm², for the two new faces together.", "The slab's two sides differ, so its energy and stress are their means, and any pair of numbers is in the order of the terminations.", "The slab is bare and stoichiometric. A learned potential (PET-OMat) chose its cut and starting positions, from which r²SCAN relaxed it, with its middle held. A reconstruction may have been missed, and no other thickness was tried.", "The values leave out spin–orbit coupling."], "caution": "Some of these results are doubtful; see the notes after them.", "structure": {"cell": {"a": 8.113}, "sites": [["Sr", "6b", 0, 0.5, 0.5], ["Ir", "8c", 0.1248, 0.1248, 0.1248], ["Sn", "8c", 0.3074, 0.3074, 0.3074]], "relaxed_in": "r²SCAN", "starting_structure": "a calculated one from the Materials Project", "slab": {"atoms": 44, "thickness_A": 13.2, "surface_cell": {"a": 7.03, "b": 11.47, "gamma": 90.0}}}, "values": {"mean_surface_energy_J_per_m2": 1.12, "work_function_eV": [3.58, 2.92], "mean_tensile_surface_stress_averaged_over_directions_N_per_m": 1.3, "outer_atoms_move_out_from_slab_middle_A": [{"Sn": -0.03}, {"Sr": 0.47, "Ir": -0.3, "Sn": 0.1}]}, "ground_state": {"method": "r²SCAN", "program": "dft", "energy_above_hull_meV_per_atom": 0, "magnetic_order": "none"}, "notes_on_the_results": {"notes": ["Relaxing moves Sr atoms by up to 1.2 Å, so the values are of a face that has rearranged, and may no longer end as it was cut.", "Another cut of this face gives 1.1 J/m², as the mean of its two sides."]}, "run_times": {"this_property": ["The learned potential PET-OMat, first guess at the structure, which DFT may not use (11 atoms): 8 s on 4 vCPUs (Intel Xeon).", "The learned potential PET-OMat, screening and relaxations of candidate slabs, 3 runs (at most 112 atoms): from 39 s (1 face) to 3.2 min (8 faces) on 16 vCPUs, summing to 4.8 min.", "r²SCAN relaxation in a fixed cell, 6 runs (cell with vacuum): from 44 s (22 atoms, 36 k-points, 5 steps) to 5.0 min (66 atoms, 15 k-points, 5 steps) on 16 vCPUs (AMD EPYC), summing to 15 min.", "r²SCAN single point, 7 runs: from 43 s (22 atoms, 64 k-points, cell with vacuum) to 4.2 min (66 atoms, 28 k-points, cell with vacuum) on 16 vCPUs (AMD EPYC), summing to 13 min.", "r²SCAN single point, 3 runs (11 atoms): from 2.0 min (800 k-points) to 2.3 min (768 k-points) on 4 vCPUs (AMD EPYC), summing to 6.5 min.", "Together these used 9.2 vCPU-hours.", "These runs were for 6 cuts of its faces together."]}}